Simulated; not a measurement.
{"formula": "MgSn(AsO4)2", "space_group": "C2/m", "property": "lattice thermal conductivity", "of": {"temperature_K": 600}, "method": {"name": "the phonons' Boltzmann equation with three-phonon, four-phonon and isotope scattering, and wave-like tunnelling between branches, on forces from r²SCAN", "program": "The DFT code, phono3py 4.13 and FourPhonon 1.3, with our own scripts for the force constants", "known_error": "In our test of r²SCAN near 300 K on 44 crystals that are bonded in three dimensions, it lay typically 13% above single crystals' measured values and 50% above polycrystals', and one in ten was off by a factor of 2."}, "notes": ["The crystal is taken as perfectly ordered, and any mixing of its elements on one kind of site, as in a solid solution, would usually lower the conductivity, and greatly if their masses differ widely.", "The conductivity is a mean over directions, for the perfect lattice as it is at 0 K, whether or not that survives to this temperature.", "The force constants were fitted to the forces in 118 randomly displaced supercells, with Born charges found by perturbation theory with r²SCAN.", "The strongest bonds set the cubic forces' share, which says little of a loosely held atom.", "The carriers' medians are weighted by the heat that each mode carries, and that of the free path needn't be the product of the other two. These medians follow whichever modes still carry the heat, so more scattering can raise them.", "Branches are counted from the lowest at each wavevector.", "The phonons' mesh has 630 wavevectors, and a listed mode's share of the heat is that of all its equivalent wavevectors together. The modes nearest Γ also stand for the longer waves that the mesh misses, so their shares, and those of the lowest frequencies, depend on the mesh.", "Tunnelling between branches is in the conductivity, and is left out of the shares of the heat and of the medians.", "An element's sites are numbered in the order in which the structure lists them.", "Wavevectors q are in the reciprocal axes of the conventional cell.", "The values leave out spin–orbit coupling.", "The remaining notes are on the crystal's structure and ground state.", "The gap in r²SCAN is typically 20 to 30% too narrow, by our tests."], "structure": {"cell": {"a": 8.145, "b": 5.498, "c": 6.575, "beta": 91.11}, "sites": [["Mg", "2a", 0, 0, 0], ["Sn", "2c", 0, 0, 0.5], ["As", "4i", 0.35, 0, 0.2505], ["O", "4i", 0.2416, 0, 0.0391], ["O", "4i", 0.246, 0, 0.4702], ["O", "8j", 0.0246, 0.2474, 0.7403]], "relaxed_in": "r²SCAN", "starting_structure": "a calculated one, made by putting other elements into a structure from the Materials Project or the Crystallography Open Database and relaxing it with the learned potential PET-OMat"}, "values": {"conductivity_W_per_m_K": 4.4, "conductivity_by_axis_W_per_m_K": {"a": 4.1, "b": 5.6, "c": 3.3}, "principal_conductivities_W_per_m_K": [2.9, 4.5, 5.6], "isotopically_pure_conductivity_W_per_m_K": 4.4, "conductivity_in_100_nm_grains_W_per_m_K": 3.5, "conductivity_by_axis_within_one_100_nm_grain_W_per_m_K": {"a": 3.0, "b": 4.6, "c": 2.7}, "frequency_below_which_heat_is_carried_in_100_nm_grains_cm-1": {"50%": 88, "90%": 270}, "percent_of_heat_by_the_lowest_three_branches_in_100_nm_grains": 67, "lattice_thermal_diffusivity_mm2_per_s": 1.4, "isochoric_heat_capacity_MJ_per_m3_K": 3.04, "heat_carriers": {"median_free_path_nm": 14, "median_speed_km_per_s": 2.9, "median_lifetime_ps": 4.7, "percent_of_heat_capacity_that_carries_half_the_heat": 1.1}, "frequency_below_which_heat_is_carried_cm-1": {"50%": 74, "90%": 228}, "percent_of_heat_by_frequency_cm-1": {"0 to 50": 30, "50 to 100": 38, "100 to 150": 11, "150 to 200": 7, "200 to 250": 5, "250 to 300": 2, "300 to 350": 1, "350 to 400": 1, "over 400": 4}, "percent_of_heat_by_branch": {"1": 26, "2": 24, "3": 25, "4": 3, "5": 3, "6": 3, "7 to 36": 17}, "modes_that_carry_the_most_heat": [{"branch": 3, "at": "q = (1/5, 0, 0)", "equivalent_wavevectors": 2, "frequency_cm-1": 40, "speed_km_per_s": 5.3, "lifetime_ps": 25, "percent_of_heat": 3.4}, {"branch": 2, "at": "q = (0, 1/9, 1/7)", "equivalent_wavevectors": 4, "frequency_cm-1": 36, "speed_km_per_s": 3.6, "lifetime_ps": 33, "percent_of_heat": 3.0}, {"branch": 3, "at": "q = (1/5, 1/9, 0)", "equivalent_wavevectors": 4, "frequency_cm-1": 62, "speed_km_per_s": 6.2, "lifetime_ps": 10, "percent_of_heat": 2.9}, {"branch": 3, "at": "q = (0, 1/9, 0)", "equivalent_wavevectors": 2, "frequency_cm-1": 48, "speed_km_per_s": 7.0, "lifetime_ps": 14, "percent_of_heat": 2.5}, {"branch": 1, "at": "q = (1/5, 1/9, 0)", "equivalent_wavevectors": 4, "frequency_cm-1": 32, "speed_km_per_s": 3.0, "lifetime_ps": 34, "percent_of_heat": 2.3}, {"branch": 1, "at": "q = (1/5, 0, 0)", "equivalent_wavevectors": 2, "frequency_cm-1": 25, "speed_km_per_s": 3.0, "lifetime_ps": 48, "percent_of_heat": 2.2}, {"branch": 3, "at": "q = (0, 0, 1/7)", "equivalent_wavevectors": 2, "frequency_cm-1": 36, "speed_km_per_s": 5.2, "lifetime_ps": 15, "percent_of_heat": 1.7}, {"branch": 1, "at": "q = (0, 1/9, 0)", "equivalent_wavevectors": 2, "frequency_cm-1": 20, "speed_km_per_s": 3.0, "lifetime_ps": 42, "percent_of_heat": 1.4}], "heat_capacity_weighted_anharmonic_linewidth_percent_of_frequency": 3.6, "cubic_forces_at_classical_thermal_displacements_percent_of_harmonic": 21, "four_phonon_percent_of_heat_carrying_phonons_scattering": 9, "tunnelling_percent_of_conductivity": 11}, "ground_state": {"method": "r²SCAN", "program": "dft", "energy_above_hull_meV_per_atom": 31, "magnetic_order": "none"}, "notes_on_the_results": {"notes": ["The direction of the lowest principal value lies 31° from c.", "The conductivity would be 10% higher without four-phonon scattering, and unchanged in the relaxation-time approximation.", "Our own correction for the longest sound waves, which phono3py's mesh samples poorly, gives 12% of the conductivity.", "The grains' walls are taken to scatter every phonon. The conductivity in grains includes 0.48 W/(m K) of tunnelling, which was calculated again with the walls' scattering added to the modes' widths. The values by axis within one grain include tunnelling.", "Tunnelling isn't calculated again for the mean values without four-phonon scattering and with one isotope of each element, but is held at 0.48 W/(m K).", "By the fitted force constants, the lowest optical mode at Γ is 138 cm⁻¹, moving the atoms mostly along c, with 59% of its kinetic energy on As and 41% on O (22% on O1 and 17% on O2); and the lowest mode of the waves that double the cell, at q = (0, 0, 1/2), is 69 cm⁻¹, moving the atoms mostly along b, with 46% of its kinetic energy on Sn, 31% on As and 23% on O (15% on O3). A mode can be low because its atoms are heavy, so these shares needn't show which atom is held most loosely.", "A separate calculation of its harmonic spectrum, by frozen waves, found no imaginary mode at its own wavevectors."]}, "run_times": {"this_property": ["Drawing of randomly displaced supercells: 2 s on 4 vCPUs (AMD EPYC).", "r²SCAN single point, 26 runs: from 5 s (48 atoms, 12 k-points) to 13 s (60 atoms, 12 k-points) on 16 vCPUs (AMD EPYC), summing to 4.0 min.", "r²SCAN single point, 96 runs: from 11 s (36 atoms, 2×2×2 k-mesh) to 26 s (60 atoms, 6 k-points) on 4 vCPUs (AMD EPYC), summing to 29 min.", "r²SCAN DFPT permittivity and Born charges with their ground state (12 atoms, 100 k-points, further k-points of its own for the field's response): 24 s on 16 vCPUs (AMD EPYC).", "phono3py and FourPhonon, phonon Boltzmann transport with three-phonon scattering and randomly sampled four-phonon processes, after a fit of force constants to given forces (12 atoms, 630 three-phonon q-points): 8.5 min on 16 vCPUs (AMD EPYC).", "Together these used 5.4 vCPU-hours."]}}